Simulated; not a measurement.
{"formula": "K2PdO2", "space_group": "Immm", "property": "elastic stiffness", "method": {"name": "r²SCAN, from the stresses under strains of about 1% with the atoms relaxed, at 0 K", "program": "dft", "known_error": "In our tests of r²SCAN on semiconductors and insulators without moments, the bulk modulus was typically 6% from the measured one (167 crystals), and the shear modulus 4%, mostly too high (57)."}, "notes": ["The constants are the independent ones, in Voigt's notation, with x along a and y in the plane of a and b.", "The first three moduli are a polycrystal's, as Hill's means of Reuss's and Voigt's bounds, and they give the sound speeds and the Debye temperature. The hydrostatic bulk modulus is a single crystal's, in the limit of zero pressure. The minimum conductivity is Cahill's estimate of what vibrations alone would carry in the same solid fully disordered, at high temperature, and isn't the crystal's.", "An elastically stable crystal can still have unstable vibrations.", "The remaining notes are on the crystal's structure and ground state.", "In our tests on compounds of Rh, Ir, Pd, Pt or Au with oxygen or a halogen, the gap in r²SCAN was typically 30 to 50% narrower than HSE06's, which may itself be too wide."], "caution": "Some of these results are doubtful; see the notes after them.", "values": {"bulk_modulus_GPa": 63.7, "shear_modulus_GPa": 20.6, "young_modulus_GPa": 55.9, "poisson_ratio": 0.35, "elastically_stable": true, "elastic_constants_GPa": {"C11": 201, "C12": 38.7, "C13": 33.0, "C22": 124, "C23": 26.1, "C33": 88.2, "C44": 2.0, "C55": 22.1, "C66": 36.5}, "density_g_per_cm3": 4.47, "hydrostatic_bulk_modulus_GPa": 59.8, "bulk_modulus_bounds_GPa": [59.8, 67.6], "shear_modulus_bounds_GPa": [8.1, 33.1], "universal_anisotropy_index": 15, "bulk_over_shear_modulus": 3.09, "young_moduli_along_x_y_z_GPa": [181, 112, 79.4], "linear_compressibilities_along_x_y_z_per_TPa": [2.48, 5.45, 8.8], "longitudinal_sound_speed_km_per_s": 4.52, "transverse_sound_speed_km_per_s": 2.15, "mean_sound_speed_km_per_s": 2.42, "debye_temperature_K": 285, "minimum_lattice_thermal_conductivity_W_per_m_K": 0.77}, "measured": ["Measured: density 4.436 g/cm³ (X-ray density, X-ray diffraction)."], "structure": {"cell": {"a": 3.133, "b": 6.045, "c": 8.5}, "sites": [["K", "4i", 0, 0, 0.3245], ["Pd", "2b", 0, 0.5, 0.5], ["O", "4g", 0, 0.2208, 0]], "relaxed_in": "r²SCAN", "starting_structure": "a calculated one from the Materials Project"}, "ground_state": {"method": "r²SCAN", "program": "dft", "energy_above_hull_meV_per_atom": 0, "magnetic_order": "none"}, "notes_on_the_results": {"notes": ["The crystal is so anisotropic that its polycrystal's shear modulus, and what follows from that, is only a rough guide."]}, "run_times": {"this_property": ["r²SCAN relaxation in a fixed cell for the elastic constants, 7 runs (5 atoms, 288 k-points): from 9 s (2 steps) to 19 s (4 steps) on 4 vCPUs (AMD EPYC), summing to 1.8 min."]}}